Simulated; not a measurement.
{"formula": "YScMgCo", "space_group": "P4mm", "property": "magnetic ground state among collinear orders", "method": {"name": "r²SCAN", "program": "dft", "known_error": "On metals of V to Ni other than oxides and halides in our tests, it told rightly whether a magnet has a net moment or is an antiferromagnet in 82 of 96, made strong magnets' net moments 14% too large on average, and gave moments to 13 of 22 that have no magnetic order. Its competing phases and elements may have used any of our builds. Put on one zero, their energies agreed within 0.13 meV per atom in nine of ten, but about one magnetic run in fifty ended in another state."}, "notes": ["The moments are spins alone, and a site's is that within a sphere whose radius is about 0.4 of its atom's shortest bond.", "The polarisation is averaged over about 0.1 eV.", "Moments that are too large can reverse the polarisation's sign, as they do in iron.", "r²SCAN puts the magnetic metals Cr, Fe and Co too low in energy beside many of their compounds, so one that has been made can seem unstable, most of all where that element is among its competing phases.", "In our tests r²SCAN made most magnetic metals' net moments too large, a few by over half. A weak moment can be several times too large, and even a large one may not be real."], "caution": "Some of these results are doubtful; see the notes after them.", "structure": {"cell": {"a": 3.327, "c": 7.869}, "sites": [["Y", "1a", 0, 0, 0], ["Sc", "1a", 0, 0, 0.3982], ["Mg", "1b", 0.5, 0.5, 0.6806], ["Co", "1b", 0.5, 0.5, 0.2225]], "relaxed_in": "r²SCAN", "starting_structure": "a calculated one from the Alexandria database"}, "values": {"magnetic_order": "ferromagnetic", "kind_of_order_is_decided_in_this_method": true, "net_moment_μB_per_formula_unit": 1.04, "magnetisation_T": 0.14, "site_moments_μB": {"Y": -0.1, "Sc": -0.16, "Mg": 0.06, "Co": 1.53}, "spin_polarisation_at_fermi_level_percent": 84, "list_of_orders": [{"order": "parallel spins", "energy_meV_per_magnetic_atom": 0}, {"order": "spins opposed in none of the Co–Co pairs at 3.33 Å, none at 4.70 Å and half at 7.88 Å", "energy_meV_per_magnetic_atom": 12.4}, {"order": "spins opposed in none of the Co–Co pairs at 3.33 Å, none at 4.70 Å and all at 7.88 Å", "energy_meV_per_magnetic_atom": 16.3}, {"order": "spins opposed in half of the Co–Co pairs at 3.33 Å, all at 4.70 Å and all at 7.88 Å", "energy_meV_per_magnetic_atom": 130}, {"order": "spins opposed in all of the Co–Co pairs at 3.33 Å, none at 4.70 Å and all at 7.88 Å", "energy_meV_per_magnetic_atom": 221}]}, "ground_state": {"method": "r²SCAN", "program": "dft", "energy_above_hull_meV_per_atom": 31}, "notes_on_the_results": {"notes": ["By their coarse meshes of k-points, the list's energies can be several meV off.", "This is the lowest state found from nine collinear starts. The list's distances and energies, per Co, are from rougher runs with fewer k-points, on the structure relaxed from parallel spins. With the two compared states relaxed and with the full k-points, the best other state of short period (spins opposed in none of the pairs at 3.33 Å, none at 4.70 Å and all at 7.88 Å) lies 14.3 meV per Co higher. An order that turns over less often, as with two layers up and two down, or unevenly, as with one spin in four, lies closer to parallel spins, at +10.8 meV per Co with the full k-points, but isn't counted as the best other state. The list leaves out further states, from +137 up."]}}